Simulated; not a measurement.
{"title": "A matched pair for the selective deposition of TaN: Ta(NMe₂)₅, with no inhibitor, on TiN(100) and on SiO₂", "precursor": "Ta(NMe₂)₅ [pentakis(dimethylamido)tantalum]", "series": ["Selective deposition: Ta(NMe₂)₅ [pentakis(dimethylamido)tantalum], with no inhibitor, on two surfaces. The first is each member in turn, and the second is amorphous SiO₂ with 4.1 OH per nm²", "Selective deposition: each precursor, with no inhibitor, on two surfaces. The first is bare TiN(100), and the second is amorphous SiO₂ with 4.1 OH per nm²"], "method": "Plane-wave PAW DFT, on periodic slabs. Learned potentials quenched any glass and proposed the poses and paths, and r²SCAN+rVV10 refined the lowest, so it gives the structures, bond lengths and charges. The other functionals' energies are single points on those structures, with hybrids only where the slab has a gap. A lower pose or path may exist, and only a few sorts of first reaction were searched.", "known_errors": "Such calculations failed our test of whether they predict a measured selectivity. A kinetic rule, which we fixed beforehand, turned their energies into a call of growth on one surface, on the other, or with no selectivity. It was right for 22 of 50 published cases (44%), where always saying “no selectivity” is right for 25. Of the 25 selective cases it got 6 and had 3 backwards, and it called 9 of the other 25 selective. Where all the functionals agreed it was right for 19 of 38. On 24 further cases it got 11, as does that same guess. This tests the slabs, the energies and that rule together, and says nothing of any one energy's accuracy. The simpler comparisons of rates that are given here weren't tested themselves, and neither they nor the methods' agreement should be read as a forecast of whether or where a film grows. Each surface is one small, ideal patch, which is taken to stay as it is. A rate is that of the most reactive site that was found, however scarce, so a face with few such sites can seem as reactive as one with many. Steps, grain boundaries, dirt, later reactions, the precursor's decomposition in the gas and the growth of nuclei are left out, so a ratio of first steps' rates isn't a film's selectivity. This method's transition states missed our check against measurements: r²SCAN+rVV10 put 18 of 19, mostly of small molecules on silicon and metals, lower against the gas than experiments do, and was off by 0.38 eV on average (76% of their mean size, or 3.7 decades in a rate at 250 °C), and rev-vdW-DF2 by 0.30 eV (59%). A second check judged r²SCAN+rVV10's mean errors by pass marks that we fixed beforehand. Its measurements are mostly of small molecules, and its desorptions mostly of weakly bound ones, near 200 K. The 55 free-energy barriers to desorption from metals were 22% off, mostly too high, which passes, but is no better than guessing one value for all (rev-vdW-DF2 was 30% off, mostly too low, and misses). Without Au and Ag r²SCAN+rVV10's error is 32%, which would miss. The 31 on bare oxides and graphite were 18% off, which passes (rev-vdW-DF2 was 29% off, and misses). The 20 prefactors of desorption were 1.5 decades off, mostly too high, which only just passes, but is no better than guessing one value for all. The 16 free-energy barriers to a first reaction on metals were 26% off, mostly too low, which misses (rev-vdW-DF2 was 26% off, mostly too low, and misses). The 14 free-energy barriers to a layer's decomposition on metals were 51% off, mostly too high, which misses, and is no better than guessing one value for all (rev-vdW-DF2 was 50% off, and misses). The worst was four times too high, in a perfect layer that left its fragments no free site, and 3 more layers gave no value. The 10 chances that a precursor reacts at a collision were 4.2 decades off, too high in 8, which misses, and is no better than guessing one value for all (rev-vdW-DF2 was 4.0 decades off, too high in 8, and misses). About half of those references are our estimates from the dose that saturates a face, whereas the calculation is for its best site. The 12 chances that H₂ or CH₄ reacts at a collision with a metal were 1.6 decades off, too high in 12, which passes (rev-vdW-DF2 was 1.0 decades off, too high in 10, and passes). The 43 full layers' densities were 27% off, which misses. On metals the outcome was right for 42 of 43 molecules that react on heating, and 18 of 27 that leave whole, which misses. Another 5 of its slowest cases hadn't ended. No rate was checked for a precursor of Mo, Ru or Hf, on a native oxide, or for any precursor on a layer. The SiO₂ slab isn't in its lowest form. The values here count from the slab as it was prepared, unless they say otherwise.", "definitions": "Energies are electronic ones, in eV, with no zero-point term. A binding energy, a top and a reaction energy count from the surface and the molecule apart, and are negative where they lie lower. A reaction's top is its highest saddle, or what stands in for one, and its products may lie higher still. Its barrier is that top above the whole molecule's bound state, as it's given. No barrier was searched between that state and the gas or a path's start, so the desorption barrier is taken as the binding's size. A reaction's values are those of the site where its path was followed, and its product may lie lower at another. A table of the fastest reaction's rates takes each method's own fastest at each temperature. A star marks what is bound to the surface, and ·H a molecule or ligand that has taken up a hydrogen.", "rates": {"about": "Rates are by transition-state theory, from each named method's energies on r²SCAN+rVV10's structures, with a value for each temperature. The spread is the range of the methods' logarithms. rev-vdW-DF2 and optB88-vdW are close kin, so their agreement shows little. Gases are ideal, with their translation, rigid rotation, symmetry number and spin. Calculated vibrations are r²SCAN+rVV10's harmonic ones, of the whole molecule and of the surface's light atoms that it engages. A small imaginary one counts as real, and any under 50 cm⁻¹ is raised to that. Estimated vibrations come from a rule of ours, which turns a gas's rigid motions into soft vibrations and is fitted to calculated ones, so their prefactors are only typical ones. On 919 calculated states, most of them outside that fit, it misses the free energy's thermal part by 12% on average (about 13-fold in a rate at 280 °C), and by far more with bulky ligands, so it's shifted to match a like calculated state where there is one. Every site is taken to cover 0.2 nm², to match the calculated one, to ignore its neighbours and to trap each molecule that strikes it while it's empty. Desorption follows from that by detailed balance. “At once” marks a constant over kT/h, about 10¹³ s⁻¹, where this theory fails and no spread is given. A reaction's rate is how fast an unreacted site is converted for good, if that were its only reaction. A product can fall back until its by-product leaves, or until a further step uses it up, which is assumed to take a second. Only the time that a site spends unreacted is counted, so a rate can exceed that step's. The rate includes the wait for a molecule, so it can't exceed the collisions, and methods that all reach that limit may still differ on the barrier. Tunnelling, other conformers and a weakly bound molecule's free gliding are left out, so the spread isn't the whole error. These are single steps on an ideal face, and not rates of growth.", "celsius": [150, 250, 350], "pressures_Pa": {"precursor": 10}}, "surfaces": {"TiN(100)": {"is": "bare TiN(100)", "work_function_eV": {"r²SCAN+rVV10": 2.79}}, "SiO₂": {"is": "amorphous SiO₂ with 4.1 OH per nm²", "note": "This is one patch of 1.5 nm² of one glass, whose sites differ from each other and from other patches'. It has strained small rings, and hollows about 5 Å deep.", "slab's_band_edges_from_the_vacuum_eV": {"r²SCAN+rVV10": {"highest_filled": -8.15, "lowest_empty": -1.93}, "HSE06-D3(BJ)": {"highest_filled": -9.09, "lowest_empty": -1.75}}}}, "precursor_on_the_clean_surfaces": {"TiN(100)": {"cell": "1.16 nm², 104 atoms before the gas, 3×3 k-points and 510 eV", "doubts": ["Some of these results are doubtful; see the notes after them."], "whole_molecule": {"held_by": "1 bond between its Ta and the face's N and 3 bonds between its N and the face's Ti", "shortest_distances_Å": {"its Ta to the face's N": 2.21, "its N to the face's Ti": 2.19}, "its_most_stretched_bond": "Ta–N, by 17%", "bader_charge_of_the_bound_molecule_e": -0.58, "binding_energy_eV": {"r²SCAN+rVV10": -1.99, "rev-vdW-DF2": -1.46, "optB88-vdW": -1.79, "spread": "0.53 eV (27%)"}, "vibrations": "calculated", "desorption": {"log10_prefactor_per_second_at_250_C": 23.7, "log10_rate_constant_per_second": {"r²SCAN+rVV10": [1.4, 5.7, 8.6], "rev-vdW-DF2": [7.8, 10.8, 12.9], "optB88-vdW": [3.8, 7.6, 10.2], "spread": [6.4, 5.1, 4.3]}}}, "fastest_reaction_by_r²SCAN+rVV10_at_250_C": {"equation": "Ta(NMe₂)₅ → Ta(NMe₂)₄* + NMe₂*", "doubts": ["Some of these results are doubtful; see the notes after them."], "sort": "scission of its Ta–NMe₂ bond", "lengths_at_its_top_Å": {"Ta–N, parting": 3.85}, "bader_charge_of_the_gas's_atoms_at_its_end_e": -0.59, "barrier_eV": {"r²SCAN+rVV10": 0.82, "rev-vdW-DF2": 0.92, "optB88-vdW": 0.87, "spread": "0.10 eV (12%)"}, "top_eV": {"r²SCAN+rVV10": -1.17, "rev-vdW-DF2": -0.54, "optB88-vdW": -0.92, "spread": "0.63 eV (54%)"}, "reaction_energy_eV": {"r²SCAN+rVV10": -2.81, "rev-vdW-DF2": -2.25, "optB88-vdW": -2.63, "spread": "0.56 eV (20%)"}, "vibrations": "calculated and estimated", "log10_prefactor_per_second_at_250_C": 14.9, "notes_on_the_results": {"doubts": ["An approximate top stands in for its transition state, so its rate is rough.", "Its top is a saddle that a separate search of ours found, and wasn't converged again here.", "On its path the molecule comes near its periodic image, so the values include that contact."]}}, "log10_rate_of_the_fastest_reaction_per_site_per_second": {"r²SCAN+rVV10": [4.1, 4.1, 3.5], "rev-vdW-DF2": [0.8, -0.3, -1.2], "optB88-vdW": [4.0, 3.2, 1.9], "spread": [3.3, 4.4, 4.7]}, "other_reactions": [{"equation": "Ta(NMe₂)₅ → C₁₀H₂₉N₅Ta* + H*, by C–H scission, with the H going to the face's N", "doubts": ["Some of these results are doubtful; see the notes after them."], "r²SCAN+rVV10": {"top_eV": -0.93, "reaction_energy_eV": -1.29}, "notes_on_the_results": {"doubts": ["At 250 °C its product mostly falls back.", "On its path the molecule comes near its periodic image, so the values include that contact."]}}], "notes_on_the_results": {"doubts": ["The bound molecule comes within 2.3 Å of its periodic image, so its energy includes that contact."]}}, "SiO₂": {"cell": "1.45 nm², 101 atoms before the gas, 1×1 k-points and 540 eV", "whole_molecule": {"held_by": "2 hydrogen bonds between its N and the face's H", "shortest_distances_Å": {"its N to the face's H": 1.66}, "its_most_stretched_bond": "Ta–N, by 6%", "bader_charge_of_the_bound_molecule_e": 0.17, "binding_energy_eV": {"r²SCAN+rVV10": -1.24, "rev-vdW-DF2": -1.12, "optB88-vdW": -1.49, "HSE06-D3(BJ)": -1.28, "ωB97M-V": -1.2, "spread": "0.37 eV (30%)"}, "vibrations": "calculated", "desorption": {"log10_prefactor_per_second_at_250_C": 19.8, "log10_rate_constant_per_second": {"r²SCAN+rVV10": [5.8, 8.5, 10.3], "rev-vdW-DF2": [7.3, 9.7, 11.3], "optB88-vdW": [2.9, 6.1, 8.3], "HSE06-D3(BJ)": [5.3, 8.1, 10.0], "ωB97M-V": [6.3, 8.9, 10.6], "spread": [4.4, 3.6, 3.0]}}}, "fastest_reaction_by_r²SCAN+rVV10_at_250_C": {"equation": "O–H* + Ta(NMe₂)₅ → O–Ta(NMe₂)₄* + HNMe₂", "doubts": ["Some of these results are doubtful; see the notes after them."], "sort": "exchange of its NMe₂ with the face's O–H", "lengths_at_its_top_Å": {"O–H, parting": 1.13, "H–N, forming": 1.36, "Ta–O, forming": 3.22}, "barrier_eV": {"r²SCAN+rVV10": 0.02, "rev-vdW-DF2": 0.03, "optB88-vdW": 0.03, "HSE06-D3(BJ)": 0.04, "ωB97M-V": 0.05, "spread": "0.03 eV"}, "top_eV": {"r²SCAN+rVV10": -1.22, "rev-vdW-DF2": -1.09, "optB88-vdW": -1.46, "HSE06-D3(BJ)": -1.24, "ωB97M-V": -1.15, "spread": "0.37 eV (30%)"}, "reaction_energy_with_the_by_product_in_the_gas_eV": {"r²SCAN+rVV10": -1.57, "rev-vdW-DF2": -1.45, "optB88-vdW": -1.75, "HSE06-D3(BJ)": -1.73, "ωB97M-V": -1.64, "spread": "0.30 eV (19%)"}, "vibrations": "calculated", "log10_prefactor_per_second_at_250_C": 12.9, "notes_on_the_results": {"doubts": ["Another proposed path, which might be lower, came to nothing in DFT."]}}, "log10_rate_of_the_fastest_reaction_per_site_per_second": {"r²SCAN+rVV10": [4.1, 4.1, 4.0], "rev-vdW-DF2": [4.1, 4.1, 4.0], "optB88-vdW": [4.1, 4.1, 4.0], "HSE06-D3(BJ)": [4.1, 4.1, 4.0], "ωB97M-V": [4.1, 4.1, 4.0], "spread": [0.0, 0.0, 0.0]}}}, "comparison": {"about": "These are calculated steps on ideal slabs, and no forecast of whether or where a film grows, even where the methods agree. A rule that we built on such steps called 22 of 50 published cases of selective deposition rightly (44%), where always saying “no selectivity” gets 25. What follows comes from the same states as the rates above. The precursor's uptake is how often an empty site gains it for at least a second. Where the bound molecule stays that long, every collision is assumed to count, less any that a calculated saddle before that state turns back. Otherwise it's the collisions times the chance of its likeliest reaction that leaves its central atom there. It has a range where a product can fall back or carry that atom off, or where the whole molecule, if it ignored its neighbours, would fill most sites but leaves within a second, as the further step that uses that state up takes a second or no time. Where r²SCAN+rVV10 has a by-product leave within that second, its calculated exit is the further step, and gives no range.", "log10_of_the_precursor's_uptake_on_TiN(100)_over_that_on_SiO₂": {"r²SCAN+rVV10": [0.0, 0.0, -0.5], "rev-vdW-DF2": [-3.3, -4.4, -5.2], "optB88-vdW": [0.0, -0.8, -2.1], "spread": [3.3, 4.4, 4.7]}, "at_250_C": "By r²SCAN+rVV10, on TiN(100) the precursor is taken up by reacting (Ta(NMe₂)₅ → Ta(NMe₂)₄* + NMe₂*), at very roughly 10^4 s⁻¹. On TiN(100) the top is approximate, so the rate is rough. On SiO₂ the precursor is taken up by reacting (O–H* + Ta(NMe₂)₅ → O–Ta(NMe₂)₄* + HNMe₂), at about 10^4 s⁻¹. Its calculated uptake is within tenfold on the two by r²SCAN+rVV10 and optB88-vdW, but at least tenfold faster on SiO₂ by rev-vdW-DF2. It's over 1 s⁻¹ on both by r²SCAN+rVV10 and optB88-vdW."}, "run_times": {"about": "Measured hours of all the calculations that this pair draws on, most of which other records share. A card is a GPU.", "programs": ["dft", "dft", "PET-MAD-S 1.6.0", "simple-dftd3 1.7"], "r²SCAN+rVV10": {"core_hours": 1316.08}, "rev-vdW-DF2": {"core_hours": 48.58}, "optB88-vdW": {"core_hours": 56.08}, "HSE06-D3(BJ)": {"core_hours": 6.73}, "ωB97M-V": {"core_hours": 11.7, "card_hours": 0.01}, "searches, and other runs": {"core_hours": 241.99, "card_hours": 0.06}}}